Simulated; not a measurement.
{"formula": "Ba4AgAuI2", "space_group": "P2/m", "property": "relaxed structure and formation energy", "method": {"name": "r²SCAN+rVV10", "program": "dft", "known_error": "On compounds with a large volume per atom in our tests, it missed measured formation enthalpies by 0.06 eV per atom and volumes by 1.7% on average. Its competing phases and elements may have used any of our builds. Put on one zero, their energies agreed within 0.13 meV per atom in nine of ten, but about one magnetic run in fifty ended in another state."}, "notes": ["A learned potential took the relaxation's first steps, and DFT finished it. No distortion of lower symmetry was looked for, except any that an order of spins or orbitals brings, so the crystal may be unstable against one.", "The values with spin–orbit coupling rest on a further run, with no atom moved. All the others leave it out.", "The hull is built from a list of measured and predicted phases of these elements, in the same method. Most of those were relaxed by a learned potential and then loosely by DFT, which in a few left the potential's cell as it was.", "In our tests the cohesive energies of 22 transition metals missed by 0.4 eV per atom on average, and a compound carries its elements' errors in proportion.", "A label such as Ba1 counts that element's sites, in the structure's order.", "The formation energy is relative to bcc Ba, fcc Ag, fcc Au and solid I₂.", "Our list of phases has no other structure of this formula, so none was compared.", "r²SCAN+rVV10 puts Cu's and Ag's filled d levels too high, so such a compound's gap is typically 0.6 to 1.1 eV too narrow, and can close."], "caution": "Some of these results are doubtful; see the notes after them.", "values": {"formation_energy_eV_per_atom": -1.051, "energy_above_hull_meV_per_atom": 10, "cohesive_energy_eV_per_atom": 3.4, "band_gap_eV": 0.0, "states_at_fermi_level_per_eV_per_atom": 0.22, "unenhanced_sommerfeld_coefficient_mJ_per_K2_per_mol_of_atoms": 0.53, "density_g_per_cm3": 5.56, "volume_Å3_per_atom": 41.39, "magnetic_order": "none", "formation_energy_with_spin_orbit_eV_per_atom": -1.047, "band_gap_with_spin_orbit_eV": 0.0, "states_at_fermi_level_with_spin_orbit_per_eV_per_atom": 0.22, "dimensions_of_bonding": 3, "is_polar": false, "nearest_neighbours_Å": {"Ba–Au": 3.25, "Ba–Ag": 3.3, "Ba–I": 3.67}, "neighbours": {"Ba1": "2 Au at 3.25 Å, 1 Ag at 3.30 Å and 3 I (1 at 3.68 and 2 at 3.72 Å)", "Ba2": "1 Au at 3.25 Å, 2 Ag at 3.30 Å and 3 I (2 at 3.67 and 1 at 3.71 Å)", "Ag": "6 Ba at 3.30 Å [octahedron]", "Au": "6 Ba at 3.25 Å [octahedron]", "I1": "6 Ba (2 at 3.71 and 4 at 3.72 Å) [IBa₆ octahedron, angles 78 to 102°]", "I2": "6 Ba (4 at 3.67 and 2 at 3.68 Å) [IBa₆ octahedron, angles 78 to 102°]"}, "lowest_mixture_of_other_formulas": [{"formula": "Ba2AuI", "space_group": "R-3m", "share_of_atoms": 0.438, "formation_energy_eV_per_atom": -1.208, "structure_is_from": "OQMD"}, {"formula": "Ba2Ag2I", "space_group": "R-3m", "share_of_atoms": 0.312, "formation_energy_eV_per_atom": -0.83, "structure_is_from": "Alexandria"}, {"formula": "Ba6AuI5", "space_group": "C2/m", "share_of_atoms": 0.188, "formation_energy_eV_per_atom": -1.453, "structure_is_from": "Alexandria"}, {"formula": "Ba", "share_of_atoms": 0.062}], "energy_above_that_mixture_meV_per_atom": 10}, "structure": {"cell": {"a": 8.081, "b": 4.662, "c": 9.189, "beta": 107.01}, "sites": [["Ba", "2m", 0.2675, 0, 0.7891], ["Ba", "2n", 0.2429, 0.5, 0.2142], ["Ag", "1a", 0, 0, 0], ["Au", "1e", 0.5, 0.5, 0], ["I", "1f", 0, 0.5, 0.5], ["I", "1g", 0.5, 0, 0.5]], "relaxed_in": "r²SCAN+rVV10", "before_relaxation": {"source": "a calculated one from the Alexandria database", "space_group": "P2/m", "cell": {"a": 8.26, "b": 4.76, "c": 9.344, "beta": 107.06}, "sites": [["Ba", "2m", 0.2686, 0, 0.7907], ["Ba", "2n", 0.2423, 0.5, 0.2125], ["Ag", "1a", 0, 0, 0], ["Au", "1e", 0.5, 0.5, 0], ["I", "1f", 0, 0.5, 0.5], ["I", "1g", 0.5, 0, 0.5]]}}, "notes_on_the_results": {"notes": ["The states at the Fermi level are averaged over about 0.1 eV. Its bands overlap so little that this average may be what gives it most of them, so they and the Sommerfeld coefficient are only rough.", "Through its 3 I, each Ba shares edges with 3 Ba, and corners with 9 Ba (Ba–I–Ba 78 to 180°). That count leaves out Ag and Au.", "No moments survive from a start with parallel spins. The first, coarse run had moments, which died in the relaxation.", "It has no gap, as the valence and conduction bands overlap, by at least 0.13 eV.", "With spin–orbit coupling it has no gap, as the valence and conduction bands overlap by at least 0.02 eV. Without it there is none, as they overlap by at least 0.13 eV. The two overlaps come from different k-points, so a change in them needn't all be the coupling's."]}, "run_times": {"relaxation_and_ground_state": ["The learned potential PET-MAD, first guess at the structure, which DFT may not use (8 atoms): 7 s on 4 vCPUs (AMD EPYC).", "r²SCAN+rVV10 single point, 2 runs (8 atoms): 20 s (100 k-points, light settings) and 31 s (32 k-points, spin-polarised) on 4 vCPUs (Intel Xeon).", "r²SCAN+rVV10 single point (8 atoms, 100 k-points, spin-polarised, light settings): 6 s on 16 vCPUs (AMD EPYC).", "r²SCAN+rVV10 relaxation, 2 runs (8 atoms): 19 s (270 k-points, 5 steps) and 88 s (120 k-points, spin-polarised, 7 steps) on 16 vCPUs.", "r²SCAN+rVV10 single point with band energies, 3 runs (8 atoms, 140 k-points): from 8 s (bands at 90 k-points) to 16 s (bands at 101 k-points) on 16 vCPUs, summing to 36 s.", "r²SCAN+rVV10 single point with density of states (8 atoms, 72 k-points, 576-point k-mesh for the density of states): 14 s on 16 vCPUs (Intel Xeon).", "r²SCAN+rVV10+SOC single point with density of states (8 atoms, 72 k-points, 576-point k-mesh for the density of states): 7.7 min on 16 vCPUs (Intel Xeon).", "r²SCAN+rVV10+SOC single point with band energies (8 atoms, 72 k-points, bands at 16 k-points): 21 s on 16 vCPUs (Intel Xeon).", "Together these used 2.9 vCPU-hours."]}}